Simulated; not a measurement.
{"formula": "Ni2GaSeS2", "space_group": "P1", "property": "refractive index and optical absorption", "method": {"name": "r²SCAN by independent particles, moved to HSE06's gap, without excitons, local fields, phonons or spin–orbit coupling", "program": "dft", "known_error": "We have no test on magnets, and in our tests on 54 other crystals with direct gaps over 1.2 eV, it missed the refractive index measured below the gap by 3% on average."}, "notes": ["HSE06 can open a false gap in a magnetic chalcogenide, pnictide or intermetallic compound of V, Cr, Fe, Co or Ni that is really a metal, or make a real gap far too wide: in one of our tests three times the measured one.", "The onsets share the error of HSE06's gap. In our tests on 44 magnetic insulators of 3d metals, HSE06 missed the measured gap, mostly an edge of absorption, by 0.7 eV on average, and was usually too wide.", "The remaining notes are on the crystal's structure and ground state.", "r²SCAN's large moments can open a gap in a chalcogenide or pnictide of Fe, Co or Ni that is really a metal, as FeSe is, though a real gap may also be over twice as wide.", "r²SCAN can choose the wrong magnetic order, or give one to a crystal that really has none."], "caution": "Some of these results are doubtful; see the notes after them.", "structure": {"cell": {"a": 6.437, "b": 6.474, "c": 6.561, "alpha": 70, "beta": 78.77, "gamma": 60.87}, "sites": [["Ni", "1a", 0, 0, 0], ["Ni", "1a", 0.0487, 0.4553, 0.4809], ["Ni", "1a", 0.3882, 0.3457, 0.9805], ["Ni", "1a", 0.7027, 0.1789, 0.521], ["Ga", "1a", 0.3555, 0.8129, 0.5114], ["Ga", "1a", 0.7179, 0.6359, 0.0114], ["Se", "1a", 0.3542, 0.9644, 0.1161], ["Se", "1a", 0.7189, 0.7741, 0.6145], ["S", "1a", 0.0341, 0.1035, 0.6423], ["S", "1a", 0.0468, 0.6123, 0.119], ["S", "1a", 0.3486, 0.4431, 0.6221], ["S", "1a", 0.6975, 0.2717, 0.1539]], "relaxed_in": "r²SCAN", "starting_structure": "a calculated one from the Open Quantum Materials Database"}, "values": {"refractive_index_at_long_wavelengths": 3.62, "electronic_permittivity": 13.1, "refractive_index_at_589_nm": 3.71, "refractive_index_at_589_nm_by_polarisation": {"at 23° from a": 3.1, "at 51° from b": 3.73, "at 14° from c": 4.29}, "birefringence_at_long_wavelengths": 0.243, "birefringence_at_589_nm": 1.183, "abbe_number": null, "onset_of_direct_absorption_at_1_per_μm_eV": 1.32, "onset_above_band_gap_eV": 0.1, "onset_of_direct_absorption_at_10_per_μm_eV": 1.43, "direct_absorption_at_589_nm_per_μm": 64, "efficiency_of_an_ideal_solar_cell_0.5_μm_thick_by_direct_absorption_percent": 30.2}, "ground_state": {"method": "r²SCAN", "program": "dft", "energy_above_hull_meV_per_atom": 54, "magnetic_order": "antiferromagnetic"}, "notes_on_the_results": {"notes": ["Every transition is moved up by 1.07 eV, which makes the least direct gap 1.32 eV, as in HSE06. The band gap in HSE06 is 1.23 eV, and without phonons nothing is absorbed between the two.", "The transition across r²SCAN's least direct gap is weak: its Kane energy 2|p|²/m is 0.03 eV, as a mean over polarisations. No transition at that point up to 3.0 eV higher has a mean Kane energy of 1 eV.", "The polarisations' onsets lie close together: their spread, from where one reaches 1 per μm to where all do, is 0.02 eV.", "Up to 8 eV, the mean ε₂, smoothed by 0.1 eV, has peaks of 23 at 1.9 eV and 4.3 at 4.0 eV.", "Light of 589 nm lies above the direct gap, so the index there is the real part of a complex one, which we haven't tested and which can change fast with the wavelength. The mean index doesn't rise from 656 nm to 486, where it is 4.55 and 1.76, so it has no Abbe number.", "Sunlight (AM1.5G) offers 38.7 mA/cm² above the band gap of 1.23 eV, of which a film 500 nm thick on a mirror, with no reflection at its front, absorbs 35.3 by direct transitions. With only the radiative loss of a perfect absorber with that gap, a film's efficiency would be 30.2%. That is as uncertain as the absorption near the edge.", "The shift exceeds the gap that it corrects, so the strength of the absorption near the edge is uncertain. Where that absorption is strong, the index is uncertain too, even at long wavelengths. In a magnet one shift for all transitions is crude, and those within an ion's own shell, which colour many such crystals, are missing.", "The remaining notes are on the crystal's structure and ground state.", "The crystal's relaxation began in space group Cc with 12 atoms in the primitive cell, and didn't keep that symmetry."]}, "run_times": {"this_property": ["HSE06 single point with band energies (24 atoms, 18 k-points, bands at 10 k-points, spin-polarised): 3.3 min on 16 vCPUs (AMD EPYC).", "r²SCAN single point with independent-particle optics (24 atoms, 224 k-points, 282 bands, k·p interpolation between the k-points, spin-polarised): 10 min on 16 vCPUs (AMD EPYC).", "r²SCAN single point with independent-particle optics (24 atoms, 224 k-points, 1 k-point for the optics, 69 empty bands, spin-polarised): 18 min on 16 vCPUs (AMD EPYC).", "Together these used 8.4 vCPU-hours."]}}